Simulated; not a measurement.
{"formula": "LiInTe2", "space_group": "I-42d", "property": "spin–orbit splittings at the band edges", "method": {"name": "r²SCAN with spin–orbit coupling", "program": "dft", "known_error": "In our tests on 11 semiconductors with no atom heavier than tellurium, r²SCAN's split-off energies were typically 5% under the measured ones (in Carrier and Wei, arXiv:cond-mat/0403409), while its gaps are usually too narrow, and its spin splittings have had only one test against measurement (Sakano et al., arXiv:1205.3005)."}, "notes": ["The bands, and so the gap, were made self-consistent with spin–orbit coupling, with no atom moved.", "The remaining notes are on the crystal's structure and ground state.", "The gap in r²SCAN+rVV10 is typically 20 to 30% too narrow, by our tests.", "With spin–orbit coupling a gap in r²SCAN+rVV10 is usually too narrow, so it needn't be nearer the real one than the gap without."], "values": {"r²SCAN_gap_without_the_coupling_eV": 1.97, "r²SCAN_gap_with_the_coupling_eV": 1.71, "valence_top_at": "Γ", "conduction_bottom_at": "Γ", "valence_split_off_energy_eV": 0.83, "valence_spin_splitting_meV": 0, "valence_spin_splitting_coefficient_α_eV_Å": 0.12, "conduction_spin_splitting_meV": 0, "conduction_spin_splitting_coefficient_α_eV_Å": 0.06}, "measured": ["Measured: band gap 1.46 eV (chalcopyrite).", "Measured: band gap 1.5 eV (tetragonal, direct)."], "structure": {"cell": {"a": 6.441, "c": 12.598}, "sites": [["Li", "4a", 0, 0, 0], ["In", "4b", 0, 0, 0.5], ["Te", "8d", 0.2422, 0.25, 0.125]], "relaxed_in": "r²SCAN+rVV10", "starting_structure": "a calculated one from the Materials Project"}, "ground_state": {"method": "r²SCAN+rVV10", "program": "dft", "energy_above_hull_meV_per_atom": 0, "magnetic_order": "none"}, "notes_on_the_results": {"notes": ["Without the coupling, the valence edge at Γ has three levels within 87 meV. With it, the second pair of levels there lies 59 meV lower than the first, and the third 864 meV lower. That fits one threefold level which the crystal field has split, with a split-off energy of 831 meV, though the levels' orbitals weren't examined.", "Without the coupling, the conduction edge isn't a threefold level that lies clear of the other bands, so it gets no split-off energy.", "Spins at the valence edge: the band's two branches lie within 1 meV of each other. Near Γ they part by 2αk, with a linear coefficient α of 0.12 eV Å across [0 0 1] and next to nothing along it. The spins turn the opposite way to k as k goes round the point, in Dresselhaus's pattern. Their component along any one axis makes up at most 50% of their squared length, with each direction of k weighted by its splitting squared. Rashba's pattern makes up 0% of the spins' squared length, with the same weights.", "Spins at the conduction edge: the band's two branches lie within 1 meV of each other. Near Γ they part by 2αk, with a linear coefficient α of 0.06 eV Å across [0 0 1] and next to nothing along it. The spins turn the opposite way to k as k goes round the point, in Dresselhaus's pattern. Their component along any one axis makes up at most 50% of their squared length, with each direction of k weighted by its splitting squared. Rashba's pattern makes up 0% of the spins' squared length, with the same weights."]}, "run_times": {"this_property": ["r²SCAN single point, 2 runs (8 atoms): 10 s (32 k-points) and 13 s (147 k-points) on 4 vCPUs (Intel Xeon).", "r²SCAN single point with band energies, 2 runs (8 atoms, 32 k-points): 7 s (bands at 3 k-points) and 23 s (bands at 39 k-points) on 4 vCPUs (Intel Xeon).", "r²SCAN+SOC single point with band energies (8 atoms, 32 k-points, with a search for the band edges over many further k-points): 27 s on 16 vCPUs (AMD EPYC).", "Together these used 11 vCPU-minutes."]}}